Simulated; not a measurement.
{"formula": "Ca7MnN6", "space_group": "Pbcn", "property": "relaxed structure and formation energy", "method": {"name": "r²SCAN", "program": "dft", "known_error": "On compounds other than oxides and halides in our tests, it missed measured formation enthalpies by 0.06 eV per atom and volumes by 1.6% on average. Its competing phases and elements may have used any of our builds. Put on one zero, their energies agreed within 0.13 meV per atom in nine of ten, but about one magnetic run in fifty ended in another state."}, "notes": ["A learned potential took the relaxation's first steps, and DFT finished it. No distortion of lower symmetry was looked for, except any that an order of spins or orbitals brings, so the crystal may be unstable against one.", "The hull is built from a list of measured and predicted phases of these elements, in the same method. Most of those were relaxed by a learned potential and then loosely by DFT, which in a few left the potential's cell as it was.", "In our tests the cohesive energies of 22 transition metals missed by 0.4 eV per atom on average, and a compound carries its elements' errors in proportion.", "A label such as Ca1 counts that element's sites, in the structure's order.", "The formation energy is relative to fcc Ca, antiferromagnetic δ-Mn (lower in r²SCAN than its usual form) and N₂ molecules.", "Its gap is called direct or indirect in the zone of the magnetic cell, which is twice as large as the crystal's primitive cell and folds its bands.", "r²SCAN can choose the wrong magnetic order, or give one to a crystal that really has none."], "caution": "Some of these results are doubtful; see the notes after them.", "values": {"formation_energy_eV_per_atom": -0.964, "energy_above_hull_meV_per_atom": 48, "cohesive_energy_eV_per_atom": 4.29, "band_gap_eV": 0.38, "gap_is_direct": true, "least_direct_gap_eV": 0.38, "density_g_per_cm3": 3.22, "volume_Å3_per_atom": 15.45, "magnetic_order": "antiferromagnetic", "kind_of_order_is_decided_in_this_method": true, "net_moment_μB_per_formula_unit": 0.0, "dimensions_of_bonding": 3, "is_polar": false, "nearest_neighbours_Å": {"Mn–N": 1.84, "Ca–N": 2.32}, "neighbours": {"Ca1": "4 N (2 at 2.43 and 2 at 2.48 Å) [CaN₄, with angles of 71, 74, 129 and 131°]", "Ca2": "5 N (4 at 2.39 to 2.58 and 1 at 3.11 Å) and 1 Ca at 3.02 Å [1 more N at 3.36 Å]", "Ca3 and Ca4": "5 N at 2.32 to 2.80 Å", "Mn": "4 N (2 at 1.84 and 2 at 1.85 Å) [MnN₄ tetrahedron, angles 103 to 114°]", "N1": "1 Mn at 1.84 Å and 6 Ca at 2.39 to 3.11 Å", "N2": "1 Mn at 1.85 Å and 5 Ca at 2.32 to 2.61 Å", "N3": "6 Ca at 2.37 to 2.47 Å"}, "shortest_distances_of_other_pairs_Å": {"Ca–Mn": 2.95}, "lowest_mixture_of_other_formulas": [{"formula": "Ca6MnN5", "space_group": "P6_3/mcm", "share_of_atoms": 0.429, "formation_energy_eV_per_atom": -1.025, "structure_is_from": "the Materials Project"}, {"formula": "Ca5MnN5", "space_group": "Pbcm", "share_of_atoms": 0.393, "formation_energy_eV_per_atom": -1.027, "structure_is_by_analogy": true}, {"formula": "Ca3N2", "space_group": "Ia-3", "share_of_atoms": 0.179, "formation_energy_eV_per_atom": -0.953, "structure_is_from": "the Materials Project"}], "energy_above_that_mixture_meV_per_atom": 48}, "structure": {"cell": {"a": 10.754, "b": 6.229, "c": 12.915}, "sites": [["Ca", "4c", 0, 0.0548, 0.25], ["Ca", "8d", 0.0391, 0.2285, 0.522], ["Ca", "8d", 0.204, 0.389, 0.1213], ["Ca", "8d", 0.2312, 0.3527, 0.8735], ["Mn", "4c", 0, 0.5611, 0.25], ["N", "8d", 0.0548, 0.3774, 0.3522], ["N", "8d", 0.1264, 0.2566, 0.7078], ["N", "8d", 0.1675, 0.0946, 0.9972]], "relaxed_in": "r²SCAN", "before_relaxation": {"source": "a calculated one from the Materials Project", "space_group": "Pbcn", "cell": {"a": 11.016, "b": 6.269, "c": 12.971}, "sites": [["Ca", "4c", 0, 0.0629, 0.25], ["Ca", "8d", 0.0366, 0.2318, 0.5224], ["Ca", "8d", 0.2067, 0.3901, 0.122], ["Ca", "8d", 0.2255, 0.3587, 0.8755], ["Mn", "4c", 0, 0.569, 0.25], ["N", "8d", 0.0456, 0.4022, 0.3569], ["N", "8d", 0.126, 0.2623, 0.7096], ["N", "8d", 0.1662, 0.0905, 0.9975]]}}, "notes_on_the_results": {"notes": ["Through its 4 to 5 N, each Ca shares edges with 0 to 7 Ca and 1 to 2 Mn, and corners with 10 to 18 Ca (Ca–N–Ca 80 to 168°) and 0 to 1 Mn. Through its 4 N, Mn shares edges with 8 Ca, and corners with 6 Ca.", "No other structure of this formula was found to lie lower.", "Without a U, the gap in r²SCAN of a compound with moments on an open d shell can be several times too narrow."]}, "run_times": {"relaxation_and_ground_state": ["The learned potential PET-OMat, first guess at the structure, which DFT may not use (56 atoms): 13 s on 4 vCPUs (Intel Xeon).", "r²SCAN single point, 29 runs: from 17 s (56 atoms, 60 k-points, light settings) to 4.0 min (112 atoms, 48 k-points, spin-polarised) on 16 vCPUs, summing to 38 min.", "r²SCAN relaxation, 2 runs (spin-polarised): 74 s (56 atoms, 54 k-points, 7 steps) and 2.7 min (112 atoms, 3×3×3 k-mesh, 5 steps) on 16 vCPUs (AMD EPYC).", "r²SCAN single point with band energies, 2 runs (112 atoms, 48 k-points, spin-polarised): 6.8 min (bands at 16 k-points) and 8.3 min (bands at 47 k-points) on 16 vCPUs (AMD EPYC).", "Together these used 15 vCPU-hours."]}}